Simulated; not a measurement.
{"formula": "NbO2", "space_group": "I4_1/a", "property": "the elastic constants, and the bulk, shear and Young's moduli", "method": {"name": "small strains, starting from the crystal as relaxed in PBEsol", "program": "our DFT code", "run_in": "PBEsol", "as_run": ["Our DFT code strained the relaxed crystal, in PBEsol."], "in_general": "The cell is strained slightly along each independent direction, its atoms are relaxed, and the elastic constants are read from the stresses, in the ground state's own method and magnetic order. The moduli are Hill's means for a dense polycrystal at 0 K. They say how a perfect crystal gives at first, and nothing of when it yields or breaks. Our DFT code, VASP or ABINIT gives the forces and stresses, and our own scripts fit the constants to them. Outside our DFT code they also relax the atoms, and they correct VASP's stress for its cutoff."}, "notes": ["Our DFT code strained the relaxed crystal, in PBEsol."], "values": {"bulk_modulus_in_GPa": 227, "shear_modulus_in_GPa": 83, "Young's_modulus_in_GPa": 223}, "structure": {"origin_choice": 2, "cell": {"a": 13.629, "c": 5.993}, "sites": [["Nb", "16f", 0.1127, 0.1225, 0.4743], ["Nb", "16f", 0.1246, 0.3826, 0.2215], ["O", "16f", 0.0134, 0.3728, -0.0184], ["O", "16f", 0.028, 0.3771, 0.5077], ["O", "16f", 0.1246, 0.0234, 0.7491], ["O", "16f", 0.1259, 0.0126, 0.255]], "relaxed_in": "PBEsol", "starting_structure": "a measured one from the Crystallography Open Database"}, "notes_on_the_results": {"notes": ["Elastic constants in GPa (atoms relaxed under strains of about 1%, x along a and y in the plane of a and b): C₁₁ = 361, C₁₂ = 112, C₁₃ = 181, C₃₃ = 393, C₄₄ = 84.5, C₆₆ = 51.0, C₁₆ = −0.5.", "A polycrystal, by Hill's mean: bulk modulus 227 GPa, shear modulus 83.2 GPa, Young's modulus 223 GPa, Poisson's ratio 0.34."]}, "run_times": {"this_calculation": ["Our DFT code, PBEsol relaxation in a fixed cell for the elastic constants, 5 runs (48 atoms, 8×8×8 k-mesh): from 39 s (1 step) to 36 min (9 steps) on 16 vCPUs, summing to 93 min.", "Our DFT code, PBEsol single point for the elastic constants (48 atoms, 8×8×8 k-mesh): 42 s on 16 vCPUs (AMD EPYC).", "Together these used 25 vCPU-hours."]}}